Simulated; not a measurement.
{"formula": "CuScHfS4", "space_group": "Imma", "property": "point defect", "of": {"defect": "S vacancy", "site": ["S", "8i", 0.2442, 0.25, 0.0066]}, "method": {"name": "HSE06 supercell at one k-point, with the atoms held where r²SCAN left them after a search in PBEsol, and corrected for its size", "program": "VASP 6.6.1, with our DFT code for the band gap and the permittivities, and pydefect 0.10.1 for the correction", "known_error": "Seven anion vacancies' levels were 0.5 eV from measured ones on average."}, "notes": ["A shallow level's depth isn't the hybrid's own, since the model takes its mass and permittivity from the study in r²SCAN.", "The remaining notes are on the crystal's structure and ground state.", "r²SCAN puts Cu's and Ag's filled d levels too high, so such a compound's gap is typically 0.6 to 1.1 eV too narrow, and can close."], "caution": "Some of these results are doubtful; see the notes after them.", "values": {"host_band_gap_eV": 0.9, "stable_charges": [2, 1, 0], "further_charges_may_be_stable": true, "transition_levels": [{"charges": "+2/+1", "above_valence_band_eV": 0.87, "below_conduction_band_eV": 0.03, "kind": "shallow donor"}, {"charges": "+1/0", "above_valence_band_eV": 0.9, "below_conduction_band_eV": 0.0, "kind": "shallow donor"}]}, "structure": {"cell": {"a": 7.343, "b": 7.343, "c": 10.401}, "sites": [["Cu", "4e", 0, 0.25, 0.6202], ["Sc", "4a", 0, 0, 0], ["Hf", "4c", 0.25, 0.25, 0.25], ["S", "8h", 0, 0.0076, 0.2493], ["S", "8i", 0.2442, 0.25, 0.0066]], "relaxed_in": "r²SCAN", "starting_structure": "a calculated one from the Alexandria database"}, "ground_state": {"method": "r²SCAN", "program": "our DFT code", "energy_above_hull_meV_per_atom": 0, "magnetic_order": "none"}, "notes_on_the_results": {"notes": ["Charges from +2 to 0 were calculated, in a supercell of 56 atoms whose images lie 10.4 Å apart. There, at one mean-value k-point, away from Γ, VASP relaxed six defect structures with PBEsol, and then, with r²SCAN, the best at each charge that the defect held. A relaxation stops, often at its first step in the second functional, once it is predicted to gain under 4 meV more in the first or 8 meV in the second, and that gain is counted. One that runs out of steps may have up to 50 meV left. The size correction (after Kumagai and Oba) uses a static permittivity of 18 to 27 by axis, from our DFT code's perturbation theory with r²SCAN. That functional gives this crystal a direct gap of only 0.18 eV, so the permittivity is a rough one, from a coarse k-mesh that avoids the points of high symmetry. Of two sites it is on the one that is lowest at a charge of +2, by 0.20 eV in PBEsol. Its other charges were started only there, and on another site its levels may differ.", "VASP then ran HSE06 on two of the defect's structures and on the perfect cell, with the atoms held. Those are the states that were stable in r²SCAN or might become so, and the hybrid hasn't tested any other charge. The valence-band top is the perfect cell's highest level, moved by r²SCAN's step from its k-point to the true top, and the gap of 0.9 eV is HSE06's by our DFT code. These values leave out spin–orbit coupling, which hardly changes the ground state's gap.", "As the Fermi level rises through the gap, the defect's charge goes from +2 to +1, then 0. (+2/+1) is shallow: no deeper state of its electron was found, and a hydrogen-like model with a calculated band mass of 0.22 free-electron masses binds it by roughly 0.027 eV. (+1/0) is shallow: no deeper state of its electron was found, and a hydrogen-like model with a calculated band mass of 0.22 free-electron masses binds it by under 0.01 eV. No negative state was found to be stable in the gap.", "Counting from the valence-band top, the study from r²SCAN's energies, in the same gap, has (+2/+1) shallow, about 0.027 eV from the conduction-band bottom by a hydrogen-like model; (+1/0) shallow, under 0.01 eV from the conduction-band bottom by a hydrogen-like model.", "At a charge of +2, its nearest Cu (at first 2.29 Å away) moves about 0.65 Å outwards, its nearest Hf (at first 2.53 Å away) moves about 0.35 Å outwards, and its 2 nearest Sc (at first 2.57 Å away) move about 0.3 Å outwards.", "In HSE06 some of the charge is in a band at a charge of +1, so that state is left out.", "No run was made at a negative charge, since the search stops where PBEsol shows no level of the defect's own for more electrons, so such a state isn't ruled out.", "These further numbers aren't settled. A state at a charge of +1 isn't counted, since some of the charge is in a band. If it is counted, then by HSE06's own states, at +2 and +1, (+2/+1) lies 0.33 eV inside the conduction band. The energy of so spread an electron depends on the cell. At its one k-point, the perfect crystal's lowest empty level lies 0.59 eV above the conduction-band bottom, and the electron gains up to 0.12 eV by exchange with itself."]}, "run_times": {"this_property": ["Our DFT code, r²SCAN single point (14 atoms, 3×3×3 k-mesh): 8 s on 4 vCPUs (Intel Xeon).", "Our DFT code, HSE06 single point, 2 runs (14 atoms, 4×4×4 k-mesh): 56 to 70 s each on 16 vCPUs (Intel Xeon).", "Our DFT code, HSE06 single point with band energies (14 atoms, 4×4×4 k-mesh, bands at 4 k-points): 2.4 min on 16 vCPUs (Intel Xeon).", "Our DFT code, r²SCAN single point with band energies (14 atoms, 4×4×4 k-mesh, bands at 4 k-points): 14 s on 4 vCPUs (Intel Xeon).", "Our DFT code, r²SCAN DFPT permittivity and Born charges with their ground state (14 atoms, 3×3×3 k-mesh): 2.5 min on 16 vCPUs (Intel Xeon).", "Our DFT code, r²SCAN DFPT Γ-point phonons with their ground state (14 atoms, 3×3×3 k-mesh): 11 min on 16 vCPUs (Intel Xeon).", "pydefect, finite-size charge corrections, 7 runs: 1 to 3 s each on 4 vCPUs (AMD EPYC), summing to 14 s.", "Its runs, timed or not, include those on the perfect crystal, and the semilocal search for the defect's structures."]}}